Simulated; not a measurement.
{"series": "As on C's site in different crystals, at a charge of +1, as a scatterer of heat", "what_changes": "the host, in order of its own conductivity", "about": "These values are gathered from the members' own records, and the series may have further members that aren't given here. A pair of members is compared in the methods that have both. The methods disagree on it if two put it in opposite orders, each by more than any stated margin, and it's otherwise too close to tell if one is within that margin. Signs are counted likewise. A percentage is null where the mean size is within the margin. Agreement between methods doesn't show that they're right.", "quantities": [{"quantity": "the thermal resistivity that 1e20 defects per cm³ add at 300 K, in m K/kW", "methods_and_checks": ["Each value is from VASP's force constants in that method, our T-matrix for one defect, and phono3py's Boltzmann equation, with our own sum over the three lowest branches. HSE06 and PBEsol take part of their force constants from r²SCAN, so the three aren't independent. Scattering by free carriers is left out, and for dopants that give them the measured added resistivity is typically four times r²SCAN's. For other impurities r²SCAN's is typically off by a factor of 1.6, either way. Both missed our pass mark of 1.5. Defects nearly always lower the conductivity, so the tally of signs says little here."], "members": [{"member": "4H-SiC", "note": "It's at 2b (0.3333, 0.6667, 0.4381).", "r²SCAN": 3.31, "HSE06": 3.29, "PBEsol": 3.62}, {"member": "3C-SiC", "r²SCAN": 2.87, "HSE06": 2.88, "PBEsol": 3.18}, {"member": "diamond", "r²SCAN": 1.37, "HSE06": 1.25, "PBEsol": 1.34}], "agreement": {"all methods": {"on_each_member's_sign": {"agree": 3, "disagree": 0}, "on_each_pair's_order": {"agree": 3, "disagree": 0}}, "HSE06 against r²SCAN": {"on_each_member's_sign": {"agree": 3, "disagree": 0}, "on_each_pair's_order": {"agree": 3, "disagree": 0}, "mean_difference": -0.0433, "mean_absolute_difference_as_percent_of_the_mean_size": 2.0, "mean_absolute_difference_in_changes_between_members_as_percent_of_their_mean_size": 6.7}, "PBEsol against r²SCAN": {"on_each_member's_sign": {"agree": 3, "disagree": 0}, "on_each_pair's_order": {"agree": 3, "disagree": 0}, "mean_difference": 0.197, "mean_absolute_difference_as_percent_of_the_mean_size": 8.6, "mean_absolute_difference_in_changes_between_members_as_percent_of_their_mean_size": 17.5}}}, {"quantity": "the fall in the conductivity, as a mean over directions, at 300 K with 1e20 defects per cm³, in per cent", "methods_and_checks": ["Each value is from VASP's force constants in that method, our T-matrix for one defect, and phono3py's Boltzmann equation, with our own sum over the three lowest branches. HSE06 and PBEsol take part of their force constants from r²SCAN, so the three aren't independent. Scattering by free carriers is left out, and for dopants that give them the measured added resistivity is typically four times r²SCAN's. For other impurities r²SCAN's is typically off by a factor of 1.6, either way. Both missed our pass mark of 1.5. Defects nearly always lower the conductivity, so the tally of signs says little here."], "members": [{"member": "4H-SiC", "note": "It's at 2b (0.3333, 0.6667, 0.4381).", "r²SCAN": 57.7, "HSE06": 59.9, "PBEsol": 60.0}, {"member": "3C-SiC", "r²SCAN": 57.8, "HSE06": 59.8, "PBEsol": 59.5}, {"member": "diamond", "r²SCAN": 75.5, "HSE06": 75.9, "PBEsol": 74.9}], "agreement": {"margin": 1.0, "all methods": {"on_each_member's_sign": {"agree": 3, "disagree": 0}, "on_each_pair's_order": {"agree": 2, "disagree": 0, "too_close_to_tell": 1}}, "HSE06 against r²SCAN": {"on_each_member's_sign": {"agree": 3, "disagree": 0}, "on_each_pair's_order": {"agree": 2, "disagree": 0, "too_close_to_tell": 1}, "mean_difference": 1.53, "mean_absolute_difference_as_percent_of_the_mean_size": 2.4, "mean_absolute_difference_in_changes_between_members_as_percent_of_their_mean_size": 10.1}, "PBEsol against r²SCAN": {"on_each_member's_sign": {"agree": 3, "disagree": 0}, "on_each_pair's_order": {"agree": 2, "disagree": 0, "too_close_to_tell": 1}, "mean_difference": 1.13, "mean_absolute_difference_as_percent_of_the_mean_size": 2.4, "mean_absolute_difference_in_changes_between_members_as_percent_of_their_mean_size": 16.3}}}, {"quantity": "the guest's mean stiffness against being moved alone, as a change in per cent from that of the atom that it replaces", "methods_and_checks": ["Each value is from VASP's force constants in that method, our T-matrix for one defect, and phono3py's Boltzmann equation, with our own sum over the three lowest branches. HSE06 and PBEsol take part of their force constants from r²SCAN, so the three aren't independent. Scattering by free carriers is left out, and for dopants that give them the measured added resistivity is typically four times r²SCAN's. For other impurities r²SCAN's is typically off by a factor of 1.6, either way. Both missed our pass mark of 1.5."], "members": [{"member": "4H-SiC", "note": "It's at 2b (0.3333, 0.6667, 0.4381).", "r²SCAN": 6.0, "HSE06": 4.0, "PBEsol": 3.0}, {"member": "3C-SiC", "r²SCAN": 6.0, "HSE06": 4.0, "PBEsol": 2.0}, {"member": "diamond", "r²SCAN": 24.0, "HSE06": 20.0, "PBEsol": 21.0}], "agreement": {"margin": 2.0, "all methods": {"on_each_member's_sign": {"agree": 2, "disagree": 0, "too_close_to_tell": 1}, "on_each_pair's_order": {"agree": 2, "disagree": 0, "too_close_to_tell": 1}}, "HSE06 against r²SCAN": {"on_each_member's_sign": {"agree": 3, "disagree": 0}, "on_each_pair's_order": {"agree": 2, "disagree": 0, "too_close_to_tell": 1}, "mean_difference": -2.67, "mean_absolute_difference_as_percent_of_the_mean_size": 22.2, "mean_absolute_difference_in_changes_between_members_as_percent_of_their_mean_size": 11.1}, "PBEsol against r²SCAN": {"on_each_member's_sign": {"agree": 2, "disagree": 0, "too_close_to_tell": 1}, "on_each_pair's_order": {"agree": 2, "disagree": 0, "too_close_to_tell": 1}, "mean_difference": -3.33, "mean_absolute_difference_as_percent_of_the_mean_size": 27.8, "mean_absolute_difference_in_changes_between_members_as_percent_of_their_mean_size": 5.6}}}]}